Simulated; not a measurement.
{"formula": "HoAu3", "space_group": "Pmmn", "property": "relaxed structure and ground state", "method": {"name": "revPBE", "program": "our DFT code", "in_general": "The crystal is relaxed with density functional theory in our DFT code, a plane-wave PAW code, using revPBE, a GGA functional, with spin. DFT starts from a learned potential's guess (PET-MAD or PET-OMat) where that lies near the starting structure, and from the starting structure too where the guess goes far. A few collinear magnetic orders are tried wherever a moment survives, and the relaxation keeps the starting symmetry unless such an order lowers it. All this is at 0 K, for perfectly ordered crystals, without zero-point energy, spin–orbit coupling, a Hubbard U or long-range dispersion forces.", "caveats": ["Holding 4f in the core can leave false steps in formation energy against La and Lu, which keep it in the valence. We haven't measured them in revPBE. A frozen 4f shell overstates the lanthanides' contraction. In our r²SCAN tests against measured cells, insulators' volumes were typically 2% too large with Pr or Nd and 1 to 2% too small with Dy to Tm, against 0.5% too large with Y, La or Lu.", "Our PAW files hold the 4f electrons of Ho in the core, as those of a trivalent ion, so its 4f moments and levels are left out unless a method treats that shell by name."]}, "notes": ["Ho is calculated as trivalent, with its 4f electrons held in the core, so their moment and levels are left out. Its PAW file is pslibrary's, regenerated by Quantum ESPRESSO 7.5's atomic code with an added f projector that was set by agreement with VASP.", "Holding 4f in the core can leave false steps in formation energy against La and Lu, which keep it in the valence. We haven't measured them in revPBE. A frozen 4f shell overstates the lanthanides' contraction. In our r²SCAN tests against measured cells, insulators' volumes were typically 2% too large with Pr or Nd and 1 to 2% too small with Dy to Tm, against 0.5% too large with Y, La or Lu."], "values": {"volume_Å3_per_atom": 20.45, "density_g_per_cm3": 15.34, "formation_energy_eV_per_atom": -0.725, "band_gap_eV": 0.0, "magnetic_order_without_4f_moments": "none"}, "structure": {"origin_choice": 2, "cell": {"a": 5.07, "b": 6.242, "c": 5.171}, "sites": [["Ho", "2a", 0.25, 0.25, 0.157], ["Au", "2b", 0.25, 0.75, 0.1664], ["Au", "4e", 0.25, -0.0064, 0.6628]], "relaxed_in": "revPBE", "starting_structure": "a measured one from the Crystallography Open Database", "before_relaxation": {"space_group": "Pmmn", "origin_choice": 2, "cell": {"a": 4.966, "b": 6.06, "c": 5.086}, "sites": [["Ho", "2a", 0.25, 0.25, 0.155], ["Au", "2b", 0.25, 0.75, 0.155], ["Au", "4e", 0.25, 0, 0.655]]}}, "measured": ["Measured at an unlisted temperature: a = 4.966 Å, b = 6.060 Å and c = 5.086 Å (McMasters et al., Journal of the Less Common Metals, 1971; COD 1510499). The relaxed volume is 6.9% larger. In the measured cell, the relaxed fractional coordinates put every atom within 0.06 Å of its measured place."], "notes_on_the_results": {"notes": ["Relaxed HoAu₃: space group Pmmn, 8 atoms in the primitive cell, 20.45 Å³ per atom, 15.34 g/cm³", "Neighbours: Ho has 12 Au at 3.01 to 3.12 Å [anticuboctahedron]. Au1 has 8 Au (2 at 2.98, 2 at 3.02 and 4 at 3.13 Å) and 4 Ho (2 at 3.04 and 2 at 3.12 Å) [anticuboctahedron]. Au2 has 8 Au at 2.98 to 3.20 Å and 4 Ho (1 at 3.01, 1 at 3.07 and 2 at 3.10 Å) [anticuboctahedron].", "Formation energy: −0.725 eV per atom, from hcp Ho (space group P6_3/mmc) and fcc Au (space group Fm-3m).", "Magnetism: no moments. No lower state came from starting with parallel spins. Ho's 4f moment is left out, since its 4f electrons are held in the core.", "Band gap (revPBE): none, so it is a metal. The density of states at the Fermi level, averaged over about 0.1 eV, is 0.35 per eV per atom."]}, "run_times": {"this_calculation": ["Our DFT code, revPBE single point, 5 runs (8 atoms): from 5 s (200 k-points, light settings) to 18 s (200 k-points, spin-polarised, light settings) on 4 vCPUs (AMD EPYC), summing to 59 s.", "Our DFT code, revPBE relaxation (8 atoms, 240 k-points, 7 steps): 51 s on 4 vCPUs (AMD EPYC).", "Our DFT code, revPBE relaxation (8 atoms, 560 k-points, 6 steps): 18 s on 16 vCPUs (AMD EPYC).", "Our DFT code, revPBE single point with band energies (8 atoms, 256 k-points, bands at 255 k-points): 25 s on 4 vCPUs (AMD EPYC).", "Together these used 14 vCPU-minutes."]}}